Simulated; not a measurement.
{"formula": "NaLiCr2N4", "space_group": "I-4", "property": "magnetic ground state among collinear orders", "method": {"name": "r²SCAN", "program": "dft", "known_error": "On metals of V to Ni other than oxides and halides in our tests, it told rightly whether a magnet has a net moment or is an antiferromagnet in 82 of 96, made strong magnets' net moments 14% too large on average, and gave moments to 13 of 22 that have no magnetic order. Its competing phases and elements may have used any of our builds. Put on one zero, their energies agreed within 0.13 meV per atom in nine of ten, but about one magnetic run in fifty ended in another state."}, "notes": ["The moments are spins alone, and a site's is that within a sphere whose radius is about 0.4 of its atom's shortest bond.", "A label such as Cr1 counts that element's sites, in the structure's order.", "The polarisation is averaged over about 0.1 eV.", "r²SCAN can give a metal moments that are too large, or that the real one lacks, and can choose the wrong order."], "caution": "Some of these results are doubtful; see the notes after them.", "values": {"magnetic_order": "ferromagnetic", "kind_of_order_is_decided_in_this_method": true, "net_moment_μB_per_formula_unit": 2.0, "magnetisation_T": 0.24, "site_moments_μB": {"Cr1": 1.02, "Cr2": 0.99, "N": -0.13}, "spin_polarisation_at_fermi_level_percent": 100, "whole_band_gap_of_the_insulating_spin_eV": 2.16, "list_of_orders": [{"order": "parallel spins", "energy_meV_per_magnetic_atom": 0}, {"order": "spins opposed in 1/4 of the Cr1–Cr2 pairs at 3.18 Å, half of the Cr1–Cr1 pairs at 4.86 Å and 3/4 of the Cr1–Cr2 pairs at 6.62 Å", "energy_meV_per_magnetic_atom": 76}, {"order": "spins opposed in 1/4 of the Cr1–Cr2 pairs at 3.18 Å, half of the Cr1–Cr1 pairs at 4.86 Å and 1/4 of the Cr1–Cr2 pairs at 6.62 Å", "energy_meV_per_magnetic_atom": 81}, {"order": "spins opposed in all of the Cr1–Cr2 pairs at 3.18 Å, none of the Cr1–Cr1 pairs at 4.86 Å and all of the Cr1–Cr2 pairs at 6.62 Å (0.4 μB on Cr)", "energy_meV_per_magnetic_atom": 142}]}, "structure": {"cell": {"a": 4.857, "c": 8.211}, "sites": [["Na", "2a", 0, 0, 0], ["Li", "2c", 0, 0.5, 0.25], ["Cr", "2b", 0, 0, 0.5], ["Cr", "2d", 0, 0.5, 0.75], ["N", "8g", 0.16, 0.2405, 0.6316]], "relaxed_in": "r²SCAN", "starting_structure": "a calculated one from the Open Quantum Materials Database"}, "ground_state": {"method": "r²SCAN", "program": "dft", "energy_above_hull_meV_per_atom": 127}, "notes_on_the_results": {"notes": ["By their coarse meshes of k-points, the list's energies can be several meV off.", "This is the lowest state found from 15 collinear starts. The list's distances and energies, per Cr, are from rougher runs with fewer k-points, on the structure relaxed from parallel spins. With the two compared states relaxed and with the full k-points, the best other state lies 71 meV per Cr higher. The list leaves out further states, from +115 up.", "The Cr ions lie on a symmetry axis and, by a rough count from the net moment, may have their d level partly filled, and no run started from a Jahn–Teller distortion that alternates from ion to ion. So r²SCAN could have missed a gap that needs such a distortion, or an order of the orbitals or charges.", "It is a half-metal, with its gap in the minority spin.", "Without a U, r²SCAN may turn an insulating nitride with moments into a metal: in our tests HSE06 opened a gap of over 0.3 eV in 12 of 40 such metals."]}}